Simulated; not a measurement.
{"formula": "MnW2Se2S4", "space_group": "Pc", "property": "refractive index and optical absorption", "method": {"name": "r²SCAN+rVV10 by independent particles, moved to HSE06's gap, without excitons, local fields, phonons or spin–orbit coupling", "program": "dft", "known_error": "We have no test on magnets, and in our tests on 54 other crystals with direct gaps over 1.2 eV, it missed the refractive index measured below the gap by 3% on average."}, "notes": ["HSE06 can hold up moments and open a false gap in a compound that is really a metal, as many with one d electron or a mixed valence are.", "The onsets share the error of HSE06's gap. In our tests on 44 magnetic insulators of 3d metals, HSE06 missed the measured gap, mostly an edge of absorption, by 0.7 eV on average, and was usually too wide.", "The remaining notes are on the crystal's structure and ground state.", "r²SCAN+rVV10 can choose the wrong magnetic order, or give one to a crystal that really has none."], "caution": "Some of these results are doubtful; see the notes after them.", "values": {"refractive_index_at_long_wavelengths": 3.48, "electronic_permittivity": 12.1, "refractive_index_at_589_nm": 4.34, "refractive_index_at_589_nm_by_polarisation": {"perpendicular to the bc plane": 3.25, "along b": 4.65, "along c": 4.94}, "birefringence_at_long_wavelengths": 0.73, "birefringence_at_589_nm": 1.687, "abbe_number": null, "onset_of_direct_absorption_at_1_per_μm_eV": 1.34, "onset_above_band_gap_eV": 0.87, "onset_of_direct_absorption_at_10_per_μm_eV": 2.08, "direct_absorption_at_589_nm_per_μm": 12, "efficiency_of_an_ideal_solar_cell_0.5_μm_thick_by_direct_absorption_percent": 6.9}, "structure": {"cell": {"a": 18.924, "b": 3.215, "c": 5.59, "beta": 95.69}, "sites": [["Mn", "2a", 0, 0.2362, 0], ["W", "2a", 0.3352, 0.2501, 0.4451], ["W", "2a", 0.6648, 0.2501, 0.2221], ["Se", "2a", 0.0825, 0.2597, 0.3613], ["Se", "2a", 0.9177, 0.2592, 0.306], ["S", "2a", 0.2531, 0.2498, 0.0844], ["S", "2a", 0.4173, 0.2499, 0.1395], ["S", "2a", 0.5827, 0.2499, 0.5277], ["S", "2a", 0.7469, 0.2498, 0.5828]], "relaxed_in": "r²SCAN+rVV10", "starting_structure": "a calculated one from the Alexandria database"}, "ground_state": {"method": "r²SCAN+rVV10", "program": "dft", "energy_above_hull_meV_per_atom": 76, "magnetic_order": "antiferromagnetic"}, "notes_on_the_results": {"notes": ["Every transition is moved up by 0.38 eV, which makes the least direct gap 0.68 eV, as in HSE06. The band gap in HSE06 is 0.46 eV, and without phonons nothing is absorbed between the two.", "The transition across r²SCAN+rVV10's least direct gap is forbidden or nearly so: its Kane energy 2|p|²/m is under 0.01 eV. The first transition at that point whose mean Kane energy is 1 eV or more lies 1.83 eV higher.", "Direct absorption that is under 1 per μm, but can still matter in a thick piece, begins at the least direct gap of 0.68 eV.", "Some polarisation reaches 1 per μm at 1.26 eV, and at 1.57 eV all of them do, a spread of 0.31 eV. The first polarisation lies nearly perpendicular to the bc plane and the last along c, 88° apart.", "Up to 8 eV, the mean ε₂, smoothed by 0.1 eV, has peaks of 14 at 3.3 eV and 11 at 5.3 eV.", "Light of 589 nm lies above the direct gap, so the index there is the real part of a complex one, which we haven't tested and which can change fast with the wavelength. The mean index rises by 0.2218 from 656 to 486 nm, for an Abbe number of 15.0, which doesn't count, since the crystal absorbs at or near those wavelengths.", "Sunlight (AM1.5G) offers 66.8 mA/cm² above the band gap of 0.46 eV, of which a film 500 nm thick on a mirror, with no reflection at its front, absorbs 38.1 by direct transitions. With only the radiative loss of a perfect absorber with that gap, a film's efficiency would be 6.9%. That is as uncertain as the absorption near the edge.", "The shift exceeds the gap that it corrects, so the strength of the absorption near the edge is uncertain. Where that absorption is strong, the index is uncertain too, even at long wavelengths. In a magnet one shift for all transitions is crude, and those within an ion's own shell, which colour many such crystals, are missing. Local fields would lower the index and the absorption most for light polarised perpendicular to its layers. In our tests on four layered semiconductors, that index less the one within the layers was 0.2 to 0.6 too high, so a large birefringence may be half the real one, and a small one many times too small or of the wrong sign. If p, d or f levels of W form a band edge, spin–orbit coupling mixes them, which can brighten a weak or forbidden transition, though not one that parity forbids, and can shrink the spread between polarisations.", "The remaining notes are on the crystal's structure and ground state.", "The crystal's relaxation began in space group P3m1 with 9 atoms in the primitive cell, and didn't keep that symmetry.", "The ground state's band edges weren't searched for again with spin–orbit coupling, so its gap with that may be too wide.", "Calculated moments can open a gap as narrow as this crystal's in one that is really a metal, as r²SCAN's do in TaSe₂, though a real gap may also be wider."]}, "run_times": {"this_property": ["HSE06 single point with band energies (36 atoms, 20 k-points, bands at 6 k-points, spin-polarised): 3.9 min on 32 vCPUs (AMD EPYC).", "PBEsol+U single point, 4 runs (36 atoms, 9 k-points, spin-polarised): 29 to 39 s each on 4 vCPUs (AMD EPYC), summing to 2.3 min.", "PBEsol+U search for the lowest filling of the orbitals (36 atoms, 9 k-points, spin-polarised, light settings): 6.1 min on 4 vCPUs (AMD EPYC).", "HSE06 single point with band energies, 2 runs (36 atoms, 20 k-points, spin-polarised): 4.4 min (bands at 5 k-points) and 4.5 min (bands at 6 k-points) on 32 vCPUs (AMD EPYC).", "r²SCAN+rVV10 single point with independent-particle optics (36 atoms, 77 k-points, 390 bands, k·p interpolation between the k-points, spin-polarised): 5.4 min on 16 vCPUs (AMD EPYC).", "r²SCAN+rVV10 single point with independent-particle optics (36 atoms, 77 k-points, 1 k-point for the optics, 103 empty bands, spin-polarised): 7.0 min on 16 vCPUs (AMD EPYC).", "Together these used 11 vCPU-hours."]}}